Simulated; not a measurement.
{"formula": "Cs4CuAuP2", "space_group": "C2/m", "property": "Bader charges", "method": {"name": "r²SCAN+rVV10, with Bader's analysis of the density", "program": "our DFT code", "known_error": "In our tests on over 100 crystals, our DFT code's and VASP's mean charges of an element differed by 0.01 e in the median, and by about 0.3 e at most, in perchlorates, where our DFT code's match a calculation with all the electrons."}, "notes": ["A Bader charge is not an oxidation state: in a salt it's usually smaller, and in an alloy it also counts how the atoms share the space.", "Our own script averages the atoms' charges, and gives any maximum of the density on a bond between two like atoms of a non-metal or metalloid to those atoms.", "The values leave out spin–orbit coupling."], "caution": "The crystal's structure or ground state is in some doubt; see the notes after the results.", "values": {"mean_charges_e": {"Cs": 0.7, "Cu": -0.04, "Au": -0.55, "P": -1.11}, "mean_basin_volumes_Å3": {"Cs": 35.7, "Cu": 21.6, "Au": 30.6, "P": 33.1}}, "structure": {"cell": {"a": 7.604, "b": 10.903, "c": 6.303, "beta": 90.74}, "sites": [["Cs", "8j", 0.1495, 0.3301, 0.2511], ["Cu", "2a", 0, 0, 0], ["Au", "2c", 0, 0, 0.5], ["P", "4i", 0.2224, 0, 0.2328]], "relaxed_in": "r²SCAN+rVV10", "starting_structure": "a calculated one from the Open Quantum Materials Database"}, "ground_state": {"method": "r²SCAN+rVV10", "program": "our DFT code", "energy_above_hull_meV_per_atom": 0, "magnetic_order": "none"}, "notes_on_the_results": {"notes": ["The remaining notes are on the crystal's structure and ground state.", "At its size, the gap in r²SCAN+rVV10 is typically 20 to 40% too narrow, by our tests, and can be under half the real one."]}, "run_times": {"this_property": ["Our DFT code, r²SCAN+rVV10 single point with Bader charges (8 atoms, 150 k-points): 20 s on 4 vCPUs (AMD EPYC)."]}}